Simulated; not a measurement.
{"formula": "NbZnAl", "space_group": "Amm2", "property": "Bader charges", "method": {"name": "r²SCAN, with Bader's analysis of the density", "program": "our DFT code", "known_error": "In our tests on over 100 crystals, our DFT code's and VASP's mean charges of an element differed by 0.01 e in the median, and by about 0.3 e at most, in perchlorates, where our DFT code's match a calculation with all the electrons."}, "notes": ["Sites are numbered by element in the order of the structure's list, and are given only where an element's atoms differ by 0.05 e or more.", "A Bader charge is not an oxidation state: in a salt it's usually smaller, and in an alloy it also counts how the atoms share the space.", "Our own script averages the atoms' charges, and gives any maximum of the density on a bond between two like atoms of a non-metal or metalloid to those atoms.", "Electrons between the atoms, as in an electride, count as an atom's unless the density has a maximum there."], "structure": {"cell": {"a": 8.313, "b": 5.064, "c": 8.649}, "sites": [["Nb", "4c", 0.1903, 0, 0], ["Nb", "4c", 0.3151, 0, 0.3281], ["Zn", "2a", 0, 0, 0.4916], ["Zn", "2b", 0.5, 0, 0.8297], ["Zn", "4d", 0, 0.2399, 0.2515], ["Al", "4c", 0.2422, 0, 0.6662], ["Al", "4e", 0.5, 0.2434, 0.0737]], "relaxed_in": "r²SCAN", "starting_structure": "a calculated one from the Materials Project"}, "values": {"mean_charges_e": {"Nb": 0.49, "Zn": -0.93, "Al": 0.51}, "charges_of_unlike_sites_e": {"Zn1": -0.68, "Zn2": -1.66, "Zn3": -0.68, "Al1": 0.63, "Al2": 0.39}, "mean_basin_volumes_Å3": {"Nb": 17.4, "Zn": 16.1, "Al": 11.7}, "electrons_outside_the_atoms_per_formula_unit": 0.07}, "ground_state": {"method": "r²SCAN", "program": "our DFT code", "energy_above_hull_meV_per_atom": 8, "magnetic_order": "none"}, "notes_on_the_results": {"notes": ["The density has maxima away from the nuclei, whose 0.07 electrons per formula unit belong to no atom.", "The remaining notes are on the crystal's structure and ground state.", "The crystal lies 8 meV per atom above another structure of this formula, one from Alexandria in space group Imma."]}, "run_times": {"this_property": ["Our DFT code, r²SCAN single point with Bader charges (12 atoms, 500 k-points): 19 s on 16 vCPUs (AMD EPYC)."]}}